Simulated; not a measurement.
{"formula": "Hf2Cu", "space_group": "I4/mmm", "property": "relaxed structure and ground state", "method": {"name": "vdW-DF2", "program": "VASP 6.6.1", "in_general": "The crystal is relaxed with density functional theory in VASP, a plane-wave PAW code, using vdW-DF2, a nonlocal van der Waals functional, with spin. DFT starts from a learned potential's guess (PET-MAD or PET-OMat) where that lies near the starting structure, and from the starting structure too where the guess goes far. A few collinear magnetic orders are tried wherever a moment survives, and the relaxation keeps the starting symmetry unless such an order lowers it. All this is at 0 K, for perfectly ordered crystals, without zero-point energy, spin–orbit coupling or a Hubbard U. VASP gives the energies, forces and stresses, and our own optimiser moves the atoms and the cell, with the stress corrected for the finite cutoff."}, "structure": {"cell": {"a": 3.239, "c": 11.373}, "sites": [["Hf", "4e", 0, 0, 0.3424], ["Cu", "2a", 0, 0, 0]], "relaxed_in": "vdW-DF2", "starting_structure": "a measured one from the Crystallography Open Database", "before_relaxation": {"space_group": "I4/mmm", "cell": {"a": 3.17, "c": 11.133}, "sites": [["Hf", "4e", 0, 0, 0.34], ["Cu", "2a", 0, 0, 0]]}}, "values": {"volume_Å3_per_atom": 19.89, "density_g_per_cm3": 11.71, "formation_energy_eV_per_atom": -0.181, "band_gap_eV": 0.0, "magnetic_order": "none"}, "measured": ["Measured at an unlisted temperature: a = 3.170 Å and c = 11.133 Å (Transactions of the Metallurgical Society of AIME 224, 195, 1962; COD 1524980). The relaxed volume is 6.7% larger. In the measured cell, the relaxed fractional coordinates put every atom within 0.03 Å of its measured place."], "notes_on_the_results": {"notes": ["Relaxed Hf₂Cu: space group I4/mmm, 3 atoms in the primitive cell, 19.89 Å³ per atom, 11.71 g/cm³", "Neighbours: Hf has 4 Cu at 2.91 Å and 9 Hf (4 at 3.11, 4 at 3.24 and 1 at 3.58 Å). Cu has 8 Hf at 2.91 Å and 4 Cu at 3.24 Å [distorted cuboctahedron].", "Formation energy: −0.181 eV per atom, from hcp Hf (space group P6_3/mmc) and fcc Cu (space group Fm-3m).", "Magnetism: no moments. No lower state came from starting with parallel spins.", "Band gap (vdW-DF2): none, so it is a metal. The density of states at the Fermi level, averaged over about 0.1 eV, is 0.51 per eV per atom."]}, "run_times": {"this_calculation": ["VASP, vdW-DF2 single point, 3 runs (3 atoms, light settings): from 15 s (400 k-points) to 29 s (400 k-points, spin-polarised) on 16 vCPUs, summing to 67 s.", "The learned potential PET-OMat, finite-difference Hessian to precondition DFT's relaxation, 2 runs (3 atoms): 14 s each on 4 vCPUs (Intel Xeon).", "VASP, vdW-DF2 relaxation, 2 runs (3 atoms): 61 s (400 k-points, 4 steps) and 2.1 min (1,944 k-points, 3 steps) on 16 vCPUs (Intel Xeon).", "VASP, vdW-DF2 single point with band energies (3 atoms, 800 k-points, bands at 172 k-points): 59 s on 16 vCPUs (AMD EPYC).", "Together these used 86 vCPU-minutes."]}}